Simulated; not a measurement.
{"formula": "LaYO2Br2", "space_group": "P4mm", "property": "spin–orbit splittings at the band edges", "method": {"name": "r²SCAN with spin–orbit coupling", "program": "dft", "known_error": "In our tests on 11 semiconductors with no atom heavier than tellurium, r²SCAN's split-off energies were typically 5% under the measured ones (in Carrier and Wei, arXiv:cond-mat/0403409), while its gaps are usually too narrow, and its spin splittings have had only one test against measurement (Sakano et al., arXiv:1205.3005)."}, "notes": ["The bands, and so the gap, were made self-consistent with spin–orbit coupling, with no atom moved.", "The remaining notes are on the crystal's structure and ground state.", "The gap in r²SCAN+rVV10 is typically 20 to 30% too narrow, by our tests."], "structure": {"cell": {"a": 3.977, "c": 7.861}, "sites": [["La", "1a", 0, 0, 0], ["Y", "1b", 0.5, 0.5, 0.297], ["O", "2c", 0.5, 0, 0.1625], ["Br", "1a", 0, 0, 0.5016], ["Br", "1b", 0.5, 0.5, 0.8022]], "relaxed_in": "r²SCAN+rVV10", "starting_structure": "a calculated one from the Open Quantum Materials Database"}, "values": {"r²SCAN_gap_without_the_coupling_eV": 4.36, "r²SCAN_gap_with_the_coupling_eV": 4.24, "valence_top_at": "Γ", "conduction_bottom_at": "Γ", "valence_split_off_energy_eV": 0.42, "valence_spin_splitting_meV": 0, "valence_spin_splitting_coefficient_α_eV_Å": "under 0.05", "conduction_spin_splitting_meV": 0, "conduction_spin_splitting_coefficient_α_eV_Å": "under 0.05"}, "ground_state": {"method": "r²SCAN+rVV10", "program": "dft", "energy_above_hull_meV_per_atom": 28, "magnetic_order": "none"}, "notes_on_the_results": {"notes": ["Without the coupling, the valence edge at Γ has three levels within 38 meV. With it, the second pair of levels there lies 25 meV lower than the first, and the third 429 meV lower. That fits one threefold level which the crystal field has split, with a split-off energy of 416 meV, though the levels' orbitals weren't examined.", "Without the coupling, the conduction edge isn't a threefold level that lies clear of the other bands, so it gets no split-off energy.", "Spins at the valence edge: the band's two branches lie within 1 meV of each other. Near Γ they have no splitting that is linear in k, or one with a coefficient under 0.05 eV Å. The fit gives about 0.022, which is too small to be resolved here.", "Spins at the conduction edge: the band's two branches lie within 1 meV of each other. Near Γ they have no splitting that is linear in k, or one with a coefficient under 0.05 eV Å. The fit gives about 0.032, which is too small to be resolved here."]}, "run_times": {"this_property": ["r²SCAN single point, 2 runs (6 atoms): 7 s (64 k-points) and 8 s (294 k-points) on 4 vCPUs (Intel Xeon).", "r²SCAN single point with band energies, 3 runs (6 atoms, 64 k-points): from 6 s (bands at 13 k-points) to 12 s (bands at 70 k-points) on 4 vCPUs (Intel Xeon), summing to 25 s.", "r²SCAN+SOC single point with band energies (6 atoms, 64 k-points, with a search for the band edges over many further k-points): 15 s on 16 vCPUs (Intel Xeon).", "Together these used 6.7 vCPU-minutes."]}}